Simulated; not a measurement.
{"formula": "Zr2TiCo4As4", "space_group": "Pm", "property": "relaxed structure and formation energy", "method": {"name": "r²SCAN", "program": "dft", "known_error": "On magnetic metals in our tests, it missed measured formation enthalpies by 0.08 eV per atom and volumes by 2% on average. Its competing phases and elements may have used any of our builds. Put on one zero, their energies agreed within 0.13 meV per atom in nine of ten, but about one magnetic run in fifty ended in another state."}, "notes": ["A learned potential took the relaxation's first steps, and DFT finished it. No distortion of lower symmetry was looked for, except any that an order of spins or orbitals brings, so the crystal may be unstable against one.", "The hull is built from a list of measured and predicted phases of these elements, in the same method. Most of those were relaxed by a learned potential and then loosely by DFT, which in a few left the potential's cell as it was.", "In our tests the cohesive energies of 22 transition metals missed by 0.4 eV per atom on average, and a compound carries its elements' errors in proportion.", "The states at the Fermi level are averaged over about 0.1 eV.", "A label such as Zr1 counts that element's sites, in the structure's order.", "Our list of phases has no other structure of this formula, so none was compared.", "r²SCAN puts the magnetic metals Cr, Fe and Co too low in energy beside many of their compounds, so one that has been made can seem unstable, most of all where that element is among its competing phases. In our tests, the formation energies of CoSb, Co₂P, Zr₂Co, HfCo₂, FeGe, FeSi and Cr₃Si lay about 0.1 to 0.2 eV per atom above measured ones, but those of Pt's alloys with Cr or Fe (CrPt₃, FePt, FePt₃ and Fe₃Pt) lay about as far below.", "r²SCAN can give a metal moments that are too large, or that the real one lacks, and can choose the wrong order."], "caution": "Some of these results are doubtful; see the notes after them.", "structure": {"cell": {"a": 6.236, "b": 3.833, "c": 7.087, "beta": 91.51}, "sites": [["Zr", "1a", 0, 0, 0], ["Zr", "1b", 0.043, 0.5, 0.6143], ["Ti", "1a", 0.5103, 0, 0.1348], ["Co", "1a", 0.3741, 0, 0.7606], ["Co", "1a", 0.8985, 0, 0.3683], ["Co", "1b", 0.1767, 0.5, 0.2514], ["Co", "1b", 0.6832, 0.5, 0.8699], ["As", "1a", 0.2849, 0, 0.431], ["As", "1a", 0.733, 0, 0.675], ["As", "1b", 0.3097, 0.5, 0.9384], ["As", "1b", 0.7839, 0.5, 0.2114]], "relaxed_in": "r²SCAN", "before_relaxation": {"source": "a calculated one from the Open Quantum Materials Database", "space_group": "Pm", "cell": {"a": 6.227, "b": 3.808, "c": 7.139, "beta": 91.11}, "sites": [["Zr", "1a", 0, 0, 0], ["Zr", "1b", 0.0552, 0.5, 0.6183], ["Ti", "1a", 0.5141, 0, 0.135], ["Co", "1a", 0.3824, 0, 0.7595], ["Co", "1a", 0.9074, 0, 0.3698], ["Co", "1b", 0.1821, 0.5, 0.2512], ["Co", "1b", 0.6915, 0.5, 0.8756], ["As", "1a", 0.2965, 0, 0.4323], ["As", "1a", 0.7364, 0, 0.6734], ["As", "1b", 0.3167, 0.5, 0.9386], ["As", "1b", 0.7825, 0.5, 0.2214]]}}, "values": {"formation_energy_eV_per_atom": -0.659, "energy_above_hull_meV_per_atom": 99, "cohesive_energy_eV_per_atom": 4.88, "band_gap_eV": 0.0, "states_at_fermi_level_per_eV_per_atom": 0.48, "unenhanced_sommerfeld_coefficient_mJ_per_K2_per_mol_of_atoms": 1.13, "density_g_per_cm3": 7.51, "volume_Å3_per_atom": 15.39, "magnetic_order": "antiferromagnetic", "kind_of_order_is_decided_in_this_method": false, "net_moment_μB_per_formula_unit": 0.0, "dimensions_of_bonding": 3, "is_polar": true, "nearest_neighbours_Å": {"Co–As": 2.32, "Ti–As": 2.56, "Zr–Co": 2.7}, "neighbours": {"Zr1": "6 Co at 2.70 to 2.92 Å, 5 As (2 at 2.76, 2 at 2.80 and 1 at 2.81 Å), 2 Ti at 3.22 and 3.30 Å and 2 Zr at 3.35 Å [1 more As at 3.49 Å]", "Zr2": "6 Co at 2.72 to 2.98 Å, 5 As (2 at 2.76, 2 at 2.78 and 1 at 2.80 Å) and 2 Zr at 3.35 Å [1 more As at 3.24 Å]", "Ti": "5 As (1 at 2.56, 2 at 2.61 and 2 at 2.66 Å), 6 Co at 2.76 to 2.96 Å and 2 Zr at 3.22 and 3.30 Å [1 more As at 3.58 Å]", "Co1": "4 As (3 at 2.33 and 1 at 2.39 Å), 1 Ti at 2.76 Å, 2 Co at 2.81 Å and 3 Zr (1 at 2.92 and 2 at 2.98 Å)", "Co2": "4 As (2 at 2.32, 1 at 2.43 and 1 at 2.44 Å), 3 Zr (1 at 2.70 and 2 at 2.73 Å), 2 Co at 2.73 Å and 1 Ti at 2.90 Å [CoAs₄ tetrahedron, angles 106 to 112°]", "Co3 and Co4": "4 As at 2.39 to 2.48 Å, 3 Zr at 2.72 to 2.92 Å, 2 Co at 2.73 to 2.81 Å and 2 Ti at 2.91 to 2.96 Å", "As1": "4 Co (3 at 2.39 and 1 at 2.44 Å), 1 Ti at 2.56 Å and 2 Zr at 2.78 Å", "As2": "4 Co (1 at 2.33, 2 at 2.39 and 1 at 2.43 Å) and 3 Zr (2 at 2.76 and 1 at 2.81 Å)", "As3": "4 Co (2 at 2.33 and 2 at 2.39 Å), 2 Ti at 2.66 Å and 3 Zr (2 at 2.76 and 1 at 2.80 Å)", "As4": "4 Co (2 at 2.32, 1 at 2.46 and 1 at 2.48 Å), 2 Ti at 2.61 Å and 2 Zr at 2.80 Å"}, "shortest_distances_of_other_pairs_Å": {"Ti–Ti": 3.83}, "lowest_mixture_of_other_formulas": [{"formula": "ZrCoAs", "space_group": "F-43m", "share_of_atoms": 0.545, "formation_energy_eV_per_atom": -0.89, "structure_is_by_analogy": true}, {"formula": "TiCoAs", "space_group": "F-43m", "share_of_atoms": 0.273, "formation_energy_eV_per_atom": -0.859, "structure_is_by_analogy": true}, {"formula": "CoAs2", "space_group": "P2_1/c", "share_of_atoms": 0.136, "formation_energy_eV_per_atom": -0.277, "structure_is_from": "the Materials Project"}, {"formula": "Co", "share_of_atoms": 0.045}], "energy_above_that_mixture_meV_per_atom": 99}, "notes_on_the_results": {"notes": ["Through its 5 As, Zr1 shares edges with 4 Zr, 2 Ti and 6 Co, and corners with 4 Ti and 8 Co. Through its 5 As, Zr2 shares edges with 4 Zr and 6 Co, and corners with 4 Ti and 8 Co. Through its 5 As, Ti shares edges with 2 Zr, 2 Ti and 6 Co, and corners with 8 Zr and 8 Co. Through its 4 As, each Co shares edges with 3 Zr, 1 to 2 Ti and 2 Co, and corners with 3 to 5 Zr, 0 to 3 Ti and 8 Co (Co–As–Co 107 to 132°).", "The formation energy is relative to ω-Zr (lower in r²SCAN than its usual form), ω-Ti (lower in r²SCAN than its usual form), ferromagnetic fcc Co (lower in r²SCAN than its usual form) and black As (not its usual form).", "The magnetic order is undecided, since the lowest states are too close to rank with confidence."]}, "run_times": {"relaxation_and_ground_state": ["The learned potential PET-OMat, first guess at the structure, which DFT may not use (11 atoms): 13 s on 4 vCPUs (AMD EPYC).", "r²SCAN single point, 2 runs (11 atoms): 50 s (60 k-points, spin-polarised) and 50 s (280 k-points, light settings) on 4 vCPUs (Intel Xeon).", "r²SCAN single point, 36 runs (spin-polarised): from 20 s (11 atoms, 280 k-points, light settings) to 7.5 min (22 atoms, 147 k-points, light settings) on 16 vCPUs, summing to 79 min.", "r²SCAN relaxation, 3 runs (spin-polarised): from 46 s (22 atoms, 120 k-points, 5 steps) to 2.7 min (22 atoms, 108 k-points, 6 steps) on 16 vCPUs, summing to 4.3 min.", "r²SCAN single point, 5 runs (spin-polarised, light settings): from 3.4 min (11 atoms, 280 k-points) to 57 min (22 atoms, 147 k-points) on 16 vCPUs, summing to 75 min.", "r²SCAN single point with band energies (22 atoms, 256 k-points, bands at 211 k-points, spin-polarised): 4.2 min on 16 vCPUs (Intel Xeon).", "Together these used 43 vCPU-hours."]}}